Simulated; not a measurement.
{"property": "core-level binding energies and their shifts (XPS)", "surface": "hydroxylated monoclinic HfO₂(-111), with 2.3 terminal OH and 2.3 bridging OH per nm²", "species": "What this step leaves on the surface.", "step": "First ligand exchange, on hydroxylated monoclinic HfO₂(-111), with 2.3 terminal OH and 2.3 bridging OH per nm²: Sb(NMe₂)₃ binds at O–H and loses NMe₂ as HNMe₂", "equation": "O–H* + Sb(NMe₂)₃ → O–Sb(NMe₂)₂* + HNMe₂", "notation": "A star marks what is bound to the surface. NMe₂ is dimethylamido.", "molecules": ["Sb(NMe₂)₃, tris(dimethylamido)antimony", "HNMe₂, dimethylamine"], "structure_from": "r²SCAN+rVV10 in our DFT code relaxed it, after a search with a learned potential. In that functional the step's energy is -2.32 eV, where a negative one is downhill. That doesn't show that the step occurs, and the product may have lower forms.", "series": ["Core levels after a step on several surfaces: Sb(NMe₂)₃ binds at X–H and loses NMe₂ as HNMe₂, changing the surface", "Core levels after a step on hydroxylated monoclinic HfO₂(-111), with 2.3 terminal OH and 2.3 bridging OH per nm²: M(NMe₂)₃ binds at O–H and loses NMe₂ as HNMe₂, changing the central atom M", "Core levels after a step on hydroxylated monoclinic HfO₂(-111), with 2.3 terminal OH and 2.3 bridging OH per nm²: SbL₃ binds at O–H and loses L as HL, changing the ligand L"], "slab": "The slab was cut from the bulk crystal, with 3 trilayers, of which the lowest is held. Water was split on it, at places that were sought with the learned potential PET-MAD and ranked in r²SCAN+rVV10. Its back has the same ending, which is held too. Here its cell has 78 O, 36 Hf, 23 H, Sb, 4 C and 2 N in all, on 1.31 nm², which makes 0.76 of the added species per nm². A terminal OH can lean over to bridge two Hf at almost no change of energy, so an adsorbate can move it. On the like face of ZrO₂ every OH is bridging.", "definition": "A binding energy is the energy that takes one electron out of that atom's core shell, with the other electrons relaxed and the nuclei held, as in the main line of an X-ray photoelectron spectrum (XPS). It counts from the clean face's vacuum level, with the substrate's own lines held where they are on the clean face, as spectra are aligned in practice. A measured spectrum counts from the sample's Fermi level, and so lies several eV lower, so it's the distances between the lines here, the substrate's included, that compare with one. A shift is this line less the other, so that a positive one is a higher binding energy. Its initial-state part is the change in the depth of the shell's Kohn–Sham level without a hole, and its final-state part is the rest, which is negative where the hole is better screened. Satellites, multiplets and vibrations are left out.", "method": "Plane-wave PAW DFT in VASP 6.6.1, in r²SCAN, HSE06 and PBEsol, all on that one structure, with a cutoff of 450 eV, real-space projectors, Gaussian smearing of 0.05 eV, the Γ point, and the Coulomb kernel cut off across the vacuum. The PAW files are O, Hf_sv_GW, H, Sb_d_GW, C and N_GW. Each energy is the difference of two self-consistent total energies, with and without the hole (ΔSCF). The hole is spherical and has no spin, and the rest of the core is frozen. The runs have no spin. The electron leaves the slab. Our own classical correction turns the thin slab, with a hole in every cell, into a thick solid with one hole. It treats the hole as a charge in a layered dielectric (after Komsa and Pasquarello, Phys. Rev. Lett. 110, 095505, 2013), whose permittivity is the slab's own answer to a field in r²SCAN. With a hole the bands' fillings are held, with few or no empty bands, so VASP's warnings of too few bands and of their order are expected. The energy is minimised until a step gains under 3 meV, or for at most 16 steps (twice, if those still gain over 30), in PBEsol from the ground state's orbitals, and then in each other functional from the last one's. That aims at the state which grows out of the ground state, though where the hole pulls an empty level down, electrons can drift into it. Charges are Bader's, from critic2, and count the hole's own. They're only a rough guide to a shift, since a hole makes its atom's basin swell, and the border between two atoms of one element moves easily. So a species' gain of Bader electrons overstates what the hole draws from the slab, most of all where its atom is bonded to the surface. A bond here is a distance within about 0.4 Å of the sum of two covalent radii.", "scale": "The calculation gives only differences, so each functional is made to match one measured line of each element, which no shift depends on: Sb 3d5/2 at 528.2 eV from the Fermi level in antimony (as given by the X-Ray Data Booklet), with HSE06 made to match r²SCAN on SbH3 gas instead; N 1s at 405.52 eV in NH3 gas (as given by Jana and Herbert, 2023); C 1s at 290.84 eV in CH4 gas (as given by Wang and Chong, 2025); Hf 4f7/2 at 14.2 eV from the Fermi level in hafnium (as given by the X-Ray Data Booklet), with HSE06 made to match r²SCAN on HfCl4 gas instead; O 1s at 539.9 eV in H2O gas (as given by Ozaki et al., 2016). ", "known_errors": "Our lab check was on OH, water and small molecules on oxides, half of them on TiO₂. r²SCAN missed 14 measured shifts between two lines of one element in one sample by 0.30 eV on average, or 11% of their mean size (HSE06 by 0.31 eV and PBEsol by 0.29 eV), and by 1.1 at most, and had the right sign in 14 of the 14 of 0.2 eV or more. It missed 4 distances between lines of unlike elements by 0.34 eV on average, or 0.16% (HSE06 by 0.26 eV and PBEsol by 0.53 eV), and by 0.5 at most. That met our own marks. It had no case like this one, with such a species on this sort of substrate, so these values' errors may be larger. A transition metal's own line in a compound is less sure: r²SCAN missed 6 measured shifts of Ti, Cr, Fe and Co between gases by 0.45 eV on average, or 18% (HSE06 by 0.30 eV). The scale of Sb and Hf is set in a metallic crystal, and carries over to other materials less well. On such scales r²SCAN's binding energies of gases were off from measurements by -0.1 to +0.1 eV for Sn, -1.2 to -0.3 eV for Ti, -1.1 to -0.3 eV for Cr, +0.3 to +0.4 eV for Fe and +0.2 to +0.9 eV for Co (at most 0.3%), and no other element was tested. A distance between such a line and another element's has that error too, and shifts between like compounds should be surer. On the molecules by which we chose the PAW files, r²SCAN's shifts differed on average from those of all-electron PySCF, whose whole core relaxes, by 0.01 eV for Sb (0%; 3 molecules; 0.03 eV in the final-state part alone), 0.04 eV for N (1%; 8 molecules; 0.02 eV in the final-state part alone), 0.05 eV for C (1%; 10 molecules; 0.03 eV in the final-state part alone), 0.04 eV for Hf (2%; 3 molecules; 0.25 eV in the final-state part alone) and 0.03 eV for O (2%; 8 molecules; 0.05 eV in the final-state part alone). In tests on a few insulators and semiconductors, a line moved by 0.03 eV on average and 0.16 at most with the holes twice as far apart, at the same coverage (21 holes, in PBEsol); by 0.03 eV on average and 0.10 at most with a thicker slab (9 holes, in PBEsol); by 0.01 eV on average and 0.08 at most with a finer k-mesh (15 holes, in PBEsol); by 0.03 eV on average and 0.13 at most with a cutoff of 600 eV and exact projectors (9 holes, in r²SCAN). Between our thin slabs of one compound, the distance of the substrate's own lines from each other varies by up to about 0.4 eV (0.7 in SrTiO₃). No shift of a surface species from a free molecule was checked against measurements, and such a one also has the error of the face's vacuum level. The lines are for this coverage, and include the field of the species in the other cells. In three PBEsol tests outside metals, a quarter of the coverage moved a line by 0.14 to 0.37 eV, or 14 to 27% of the species' change to the vacuum level. A line also depends on its structure: bonds 0.02 Å shorter moved one molecule's Hf 4f by 0.22 eV.", "substrate": {"about": "Its own lines are of a hole on one atom near the clean slab's middle, which is only 5 Å under its outermost atoms, moved by their initial-state shifts to the mean of that element's atoms there.", "binding_energy_eV": {"Hf 4f7/2": {"r²SCAN": 21.33, "HSE06": 21.31, "PBEsol": 20.97}, "O 1s": {"r²SCAN": 535.2, "HSE06": 535.2, "PBEsol": 535.35}}, "standard_deviation_of_those_atoms'_levels_in_r²SCAN_eV": {"Hf": 0.05, "O": 0.21}, "electronic_permittivity_in_the_slab's_middle_in_r²SCAN": 4.5, "change_of_the_vacuum_level_from_the_clean_face's_in_r²SCAN_eV": -0.84}, "lines": [{"line": "Sb 3d5/2", "atom": "Sb1", "which_is": "Sb in C4H12N2Sb, bonded to 2 N, and to O of the surface", "atoms_like_it_with_itself": 1, "bond_lengths_ang": {"N": [2.16, 2.18], "surface O": [1.92]}, "height_over_the_clean_face's_outermost_heavy_atom_ang": 1.3, "doubt": "Its energy was slow to settle, probably as electrons drifted into a level that the hole pulls down. So every functional's value may include some or all of that transfer, and a measured line may be split, or lie higher. ", "binding_energy_eV": {"r²SCAN": 535.24, "HSE06": 535.4, "PBEsol": 535.19}, "shifts": [{"from": "free Sb(NMe2)3's Sb bonded to 3 N", "eV": {"r²SCAN": 0.55, "HSE06": 0.6, "PBEsol": 0.52}, "initial-state_part_in_r²SCAN_eV": 1.57, "final-state_part_in_r²SCAN_eV": -1.02}], "in_r²SCAN": {"bader_charge_without_and_with_the_hole_e": [1.66, 1.9], "species'_gain_of_bader_electrons_with_the_hole": 0.32, "correction_for_the_hole's_images_already_included_eV": 2.67}}, {"line": "N 1s", "atom": "N2", "which_is": "N in C4H12N2Sb, bonded to 2 C and Sb, and to Hf of the surface", "atoms_like_it_with_itself": 2, "bond_lengths_ang": {"C": [1.48, 1.49], "Sb": [2.16], "surface Hf": [2.44]}, "height_over_the_clean_face's_outermost_heavy_atom_ang": 0.6, "doubt": "Its energy was slow to settle, probably as electrons drifted into a level that the hole pulls down. So every functional's value may include some or all of that transfer, and a measured line may be split, or lie higher. ", "binding_energy_eV": {"r²SCAN": 403.85, "HSE06": 403.91, "PBEsol": 404.0}, "shifts": [{"from": "free Sb(NMe2)3's N bonded to 2 C and Sb", "eV": {"r²SCAN": 0.54, "HSE06": 0.55, "PBEsol": 0.5}, "initial-state_part_in_r²SCAN_eV": 1.68, "final-state_part_in_r²SCAN_eV": -1.14}], "in_r²SCAN": {"bader_charge_without_and_with_the_hole_e": [-1.24, -1.19], "species'_gain_of_bader_electrons_with_the_hole": 0.22, "range_of_the_like_atoms'_initial-state_shifts_from_this_one_eV": [0.0, 0.23], "correction_for_the_hole's_images_already_included_eV": 2.68}}, {"line": "C 1s", "atom": "C3", "which_is": "C in C4H12N2Sb, bonded to 3 H and N", "atoms_like_it_with_itself": 1, "bond_lengths_ang": {"H": [1.09, 1.09, 1.1], "N": [1.49]}, "height_over_the_clean_face's_outermost_heavy_atom_ang": 1.2, "doubt": "Its energy was slow to settle, probably as electrons drifted into a level that the hole pulls down. So every functional's value may include some or all of that transfer, and a measured line may be split, or lie higher. ", "binding_energy_eV": {"r²SCAN": 290.42, "HSE06": 290.44, "PBEsol": 290.32}, "shifts": [{"from": "free Sb(NMe2)3's C bonded to 3 H and N", "eV": {"r²SCAN": -0.49, "HSE06": -0.48, "PBEsol": -0.59}, "initial-state_part_in_r²SCAN_eV": 0.67, "final-state_part_in_r²SCAN_eV": -1.16}], "in_r²SCAN": {"bader_charge_without_and_with_the_hole_e": [0.25, -0.84], "species'_gain_of_bader_electrons_with_the_hole": 0.18, "correction_for_the_hole's_images_already_included_eV": 2.7}}, {"line": "C 1s", "atom": "C4", "which_is": "C in C4H12N2Sb, bonded to 3 H and N", "atoms_like_it_with_itself": 3, "bond_lengths_ang": {"H": [1.09, 1.09, 1.1], "N": [1.49]}, "height_over_the_clean_face's_outermost_heavy_atom_ang": 1.1, "doubt": "Its energy was slow to settle, probably as electrons drifted into a level that the hole pulls down. So every functional's value may include some or all of that transfer, and a measured line may be split, or lie higher. ", "binding_energy_eV": {"r²SCAN": 290.82, "HSE06": 290.84, "PBEsol": 290.72}, "shifts": [{"from": "free Sb(NMe2)3's C bonded to 3 H and N", "eV": {"r²SCAN": -0.09, "HSE06": -0.09, "PBEsol": -0.2}, "initial-state_part_in_r²SCAN_eV": 1.08, "final-state_part_in_r²SCAN_eV": -1.17}], "in_r²SCAN": {"bader_charge_without_and_with_the_hole_e": [0.27, -0.82], "species'_gain_of_bader_electrons_with_the_hole": 0.15, "range_of_the_like_atoms'_initial-state_shifts_from_this_one_eV": [-0.05, 0.02], "correction_for_the_hole's_images_already_included_eV": 2.7}}, {"line": "Hf 4f7/2", "atom": "Hf5", "which_is": "surface Hf bonded to 6 O, and to N of the species", "atoms_like_it_with_itself": 2, "bond_lengths_ang": {"O": [2.07, 2.11, 2.12, 2.14, 2.14, 2.27], "species N": [2.44]}, "height_over_the_clean_face's_outermost_heavy_atom_ang": -1.8, "doubt": "Its energy was slow to settle, probably as electrons drifted into a level that the hole pulls down. So every functional's value may include some or all of that transfer, and a measured line may be split, or lie higher. ", "binding_energy_eV": {"r²SCAN": 21.38, "HSE06": 21.33, "PBEsol": 21.0}, "shifts": [{"from": "the substrate's own line", "eV": {"r²SCAN": 0.06, "HSE06": 0.02, "PBEsol": 0.03}, "initial-state_part_in_r²SCAN_eV": -0.01, "final-state_part_in_r²SCAN_eV": 0.07}], "in_r²SCAN": {"bader_charge_without_and_with_the_hole_e": [2.65, 2.78], "range_of_the_like_atoms'_initial-state_shifts_from_this_one_eV": [0.0, 0.12], "correction_for_the_hole's_images_already_included_eV": 2.37}}, {"line": "O 1s", "atom": "O6", "which_is": "surface O bonded to Hf, and to Sb of the species", "atoms_like_it_with_itself": 1, "bond_lengths_ang": {"Hf": [2.08], "species Sb": [1.92]}, "hydrogen_bonds": ["accepted from O, 1.88 Å from the H"], "height_over_the_clean_face's_outermost_heavy_atom_ang": 0.0, "doubt": "Its energy was slow to settle, probably as electrons drifted into a level that the hole pulls down. So every functional's value may include some or all of that transfer, and a measured line may be split, or lie higher. ", "binding_energy_eV": {"r²SCAN": 535.43, "HSE06": 535.36, "PBEsol": 535.61}, "shifts": [{"from": "the substrate's own line", "eV": {"r²SCAN": 0.22, "HSE06": 0.17, "PBEsol": 0.26}, "initial-state_part_in_r²SCAN_eV": 0.15, "final-state_part_in_r²SCAN_eV": 0.07}], "in_r²SCAN": {"bader_charge_without_and_with_the_hole_e": [-1.26, -0.77], "correction_for_the_hole's_images_already_included_eV": 2.58}}], "agreement_of_the_functionals": {"shifts_whose_sign_they_agree_on": 4, "shifts_whose_sign_they_disagree_on": 0, "other_shifts_within_0.1_eV_of_zero_in_one_or_more": 2, "their_mean_span": "0.08 eV, or 25% of the shifts' mean size"}, "clean_face's_top_atoms'_binding_energies_in_r²SCAN_eV": ["O bonded to H and Hf, 0.0 Å deep: 535.96", "Hf bonded to 7 O, 1.9 Å deep: 21.28", "Hf bonded to 7 O, 2.2 Å deep: 21.59", "O bonded to H and 2 Hf, 0.6 Å deep: 536.22", "O bonded to 3 Hf, 1.3 Å deep: 534.75", "O bonded to 3 Hf, 1.2 Å deep: 535.15", "Hf bonded to 6 O, 1.9 Å deep: 21.52", "O bonded to 4 Hf, 2.8 Å deep: 535.51", "O bonded to 3 Hf, 2.0 Å deep: 534.75", "O bonded to 3 Hf, 1.7 Å deep: 535.11", "O bonded to 3 Hf, 3.2 Å deep: 535.19"], "structure": {"about": "In Å, with z along the outward normal. The atoms with lines are numbered, and the rest of the species and the slab's nearest atoms follow.", "cell_ang": [[11.87, 0.0, 0.0], [-4.945, 11.033, 0.0], [0.0, 0.0, 24.0]], "atoms": ["Sb1 0.00 0.00 0.00", "N2 1.29 -1.61 -0.65", "C3 2.61 -1.21 -0.12", "C4 -0.26 2.81 -0.15", "Hf5 1.19 -1.86 -3.08", "O6 -1.43 0.00 -1.28", "C 0.85 -2.78 0.14", "H 3.30 -2.05 -0.23", "H 3.00 -0.35 -0.67", "H 2.55 -0.96 0.95", "H -0.16 -3.07 -0.13", "H 0.90 -2.58 1.22", "H 1.53 -3.61 -0.08", "N 0.88 1.93 -0.52", "C 1.97 2.24 0.43", "H -1.12 2.65 -0.80", "H 0.04 3.85 -0.23", "H -0.57 2.63 0.89", "H 2.80 1.55 0.32", "H 1.60 2.21 1.47", "H 2.34 3.25 0.24", "H -2.36 -1.61 -1.55", "O 1.25 -2.09 -5.14", "Hf -1.29 0.56 -3.28", "O 0.78 0.19 -2.75", "O 3.23 -1.29 -3.03", "O 2.31 -3.67 -3.20", "O -0.07 -3.47 -2.47", "O 3.47 1.35 -1.94", "O 4.09 -3.79 -1.30", "O -0.89 -1.42 -3.90", "H 3.99 2.10 -1.55", "O 0.63 4.05 -2.49", "Hf 1.68 2.13 -2.85", "H 4.95 -3.87 -0.87", "O -2.38 2.40 -3.02", "O -3.28 0.02 -3.23", "O -2.21 4.99 -1.92", "O 4.71 3.64 -1.27", "H -1.68 5.75 -1.55", "O -2.88 -2.36 -1.91", "Hf -1.16 4.00 -3.54", "Hf 4.43 0.31 -3.54", "Hf 4.29 -3.12 -3.25", "H 5.55 3.59 -0.80"]}, "run_times": ["the ground state of a slab in VASP, in PBEsol and then r²SCAN and then HSE06, with its answer to a field (144 atoms): 9,620 s on 16 vCPUs (AMD EPYC).", "a core hole of a slab in VASP, in PBEsol and then r²SCAN and then HSE06, 6 runs (144 atoms): 3,318 to 7,248 s each on 16 vCPUs (AMD EPYC, Intel Xeon).", "a ground state or a core hole in VASP, with no result as it stopped with an error, 2 runs: 417 to 419 s each on 16 vCPUs (AMD EPYC)."]}